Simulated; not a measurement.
{"formula": "Tb2S3", "space_group": "Pnma", "property": "point defect", "of": {"defect": "interstitial Li"}, "method": {"name": "HSE06 supercell at one k-point, with the atoms held where r²SCAN left them after a search in PBEsol, and corrected for its size", "program": "VASP 6.6.1, with our DFT code for the band gap and the permittivities, and pydefect 0.10.1 for the correction"}, "notes": ["Charges from +1 to −1 were calculated, in a supercell of 60 atoms whose images lie 10.5 Å apart. There, at one mean-value k-point, away from Γ, VASP relaxed eight defect structures with PBEsol, and then, with r²SCAN, the best at each charge that the defect held. A relaxation stops, often at its first step in the second functional, once it is predicted to gain under 4 meV more in the first or 8 meV in the second, and that gain is counted. One that runs out of steps may have up to 50 meV left. The size correction (after Kumagai and Oba) uses a static permittivity of 16.9 to 18.4 by axis.", "Only its likeliest places were calculated, so a lower one may have been missed. Only the nearest neighbours are listed, so longer bonds may be left out.", "A shallow level's depth isn't the hybrid's own, since the model takes its mass and permittivity from the study in r²SCAN.", "The remaining notes are on the crystal's structure and ground state.", "Tb is calculated as trivalent, with its 4f electrons held in the core, so their moment and levels are left out. Its PAW file is pslibrary's, regenerated with an added f projector that was set by agreement with VASP."], "caution": "Some of these results are doubtful; see the notes after them.", "values": {"host_band_gap_eV": 1.32, "stable_charges": [1, 0], "transition_levels": [{"charges": "+1/0", "above_valence_band_eV": 1.3, "below_conduction_band_eV": 0.02, "kind": "shallow donor"}]}, "structure": {"cell": {"a": 10.676, "b": 3.886, "c": 10.503}, "sites": [["Tb", "4c", 0.01, 0.25, 0.1866], ["Tb", "4c", 0.1919, 0.25, 0.504], ["S", "4c", 0.1193, 0.25, 0.9444], ["S", "4c", 0.2724, 0.25, 0.1961], ["S", "4c", 0.454, 0.25, 0.8731]], "relaxed_in": "r²SCAN", "starting_structure": "a calculated one from the Materials Project"}, "ground_state": {"method": "r²SCAN", "program": "our DFT code", "energy_above_hull_meV_per_atom": 0, "magnetic_order_without_4f_moments": "none"}, "notes_on_the_results": {"notes": ["VASP then ran HSE06 on two of the defect's structures and on the perfect cell, with the atoms held. Those are the states that were stable in r²SCAN or might become so, and the hybrid hasn't tested any other charge. The valence-band top is the perfect cell's highest level, moved by r²SCAN's step from its k-point to the true top, and the gap of 1.3 eV is HSE06's by our DFT code. The 4f electrons of Tb are held in the core, so any band edge, level or trapping that they would bring is left out.", "As the Fermi level rises through the gap, the defect's charge goes from +1 to 0. (+1/0) is shallow: no deeper state of its electron was found, and a hydrogen-like model with a calculated band mass of 0.45 free-electron masses binds it by roughly 0.02 eV. No negative state was found to be stable in the gap.", "Counting from the valence-band top, the study from r²SCAN's energies, in the same gap, has (+1/0) shallow, about 0.02 eV from the conduction-band bottom by a hydrogen-like model.", "At a charge of +1, it has 4 S at 2.24 to 2.31 Å.", "In HSE06 some of the charge is in a band at a charge of 0, so that state is left out.", "These further numbers aren't settled. A state at a charge of 0 isn't counted, since some of the charge is in a band. If it is counted, then by HSE06's own states, at +1 and 0, (+1/0) lies 0.22 eV inside the conduction band. The energy of so spread an electron depends on the cell. At its one k-point, the perfect crystal's lowest empty level lies 0.44 eV above the conduction-band bottom, and the electron gains up to 0.10 eV by exchange with itself.", "The remaining notes are on the crystal's structure and ground state.", "At its size, the gap in r²SCAN is typically 20 to 40% too narrow, by our tests, and can be under half the real one."], "on_the_method": {"known_error": "This sort of defect wasn't checked systematically, but donors' levels deeper than 0.1 eV were 0.3 eV from measured ones on average, and anion vacancies' 0.5 eV."}}, "run_times": {"this_property": ["Our DFT code, r²SCAN single point (20 atoms, 24 k-points): 10 s on 4 vCPUs (AMD EPYC).", "Our DFT code, HSE06 single point (20 atoms, 32 k-points): 84 s on 32 vCPUs (AMD EPYC).", "Our DFT code, r²SCAN single point with band energies (20 atoms, 48 k-points, bands at 4 k-points): 20 s on 4 vCPUs (AMD EPYC).", "Our DFT code, r²SCAN DFPT Γ-point phonons, permittivity and Born charges with their ground state (20 atoms, 72 k-points, 432-point k-mesh for the field's response in a reduced basis): 13 min on 16 vCPUs (AMD EPYC).", "pydefect, finite-size charge corrections, 9 runs: 2 to 3 s each on 4 vCPUs, summing to 24 s.", "Its runs, timed or not, include those on the perfect crystal, and the semilocal search for the defect's structures."]}}